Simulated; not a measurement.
{"material": "amorphous La₀.₆Zr₀.₄O₁.₇ on Si", "family": "amorphous insulators on silicon, germanium and other cubic channels", "design": {"channel": "Si", "host": "La", "guest": "Zr", "share": 0.4, "nitrogen": 0}, "what": "one periodic stack of amorphous La₀.₆Zr₀.₄O₁.₇ and Si(001), with two interfaces", "formula": "La24Zr16O84Si88", "method": "A stack is periodic, with two abrupt interfaces on Si(001), and has no native oxide, interlayer, hydrogen or fixed charge. The insulator has just enough extra anions to take the electrons of the faces' cut bonds. The insulator was melted and quenched between the faces by the learned potential PET-MAD, with every mass set to 25 u, under restraints that keep the channel whole, its back bonds free of anions, the anions apart and the film unpolarised. Then r²SCAN relaxed it for up to about eight steps at one k-point, with the channel's inner planes held, and lined up the two sides by the potentials at their atoms. The insulator's edges are medians over 6 cells of the glass alone, which PET-MAD quenched and r²SCAN relaxed. They are from PBE0 with 1/ε∞ of exact exchange, in one snapshot of PET-MAD's zero-point and 300 K vibrations. The channel's edges are HSE06's at r²SCAN's lattice, with the valence edge raised as spin–orbit coupling raises r²SCAN's. The code is our DFT code, but for the channel's lattice and spin–orbit shift and the glass's ε∞, which are VASP's.", "check_against_measurements": {"summary": "This method failed its check, against internal photoemission from one group on 12 channels and photoemission from seven groups on silicon. Between channels, a change in the insulator's conduction edge over the channel's valence edge was 0.68 eV off (root mean square), where 0.5 was allowed and predicting no change gives 0.70. A change of insulator was 0.69 eV off for electrons, against 0.64, and 0.87 for holes, against 0.92. Without silica, both were about twice as far off as predicting no change. Against internal photoemission, the conduction edges of insulators other than silica lay 0.5 eV too low on silicon, on average, and 0.5 eV too high on germanium. Barriers for holes were 0.7 eV too high on average, and Al₂O₃'s and HfO₂'s on silicon 0.9 to 2.3 eV too high. Nine of the alloy channels weren't compared, SiGe among them. The channel's gap, which the barrier for electrons subtracts, is unchecked, as are the density, the permittivity and the bonds.", "properties": {}}, "caveats": ["The potential feels no long-range field, and it sets where the ions near the interface end up, and so the interface's dipole. Melting eight pairs again in r²SCAN moved their mean barriers by up to 0.7 eV, and the standard errors leave that out.", "A stack has a gap if r²SCAN gives it over 0.3 eV at its one k-point. The others are averaged in, and the mean is unsound if they are the majority.", "By our own rule, a cell is partly crystallised if its cations' strongest Bragg peak is over half a perfect crystal's. Glassy ones have 0.15 to 0.4 of it, and some lie between.", "The hybrid's gaps of these glasses can miss those of real films by about 2 eV either way. Silica's is 9.9 eV against a measured 8.9 (Afanas'ev and Stesmans, 2000)."], "against_photoemission": "This very pair wasn't compared. In the check's AlLaO₃ on Si, the insulator's conduction edge over the channel's valence edge is within 0.1 eV of one group's measured value, and the barrier for holes is 0.36 eV above what follows from that group's gap of the insulator. In the check's LaLuO₃ on Si, the insulator's conduction edge over the channel's valence edge is 0.12 eV below one group's measured value, and the barrier for holes is 0.21 eV above what follows from that group's gap of the insulator. In the check's LaScO₃ on Si, the insulator's conduction edge over the channel's valence edge is 0.18 eV below one group's measured value, and the barrier for holes is within 0.1 eV of what follows from that group's gap of the insulator. This design may miss by another amount.", "this_stack": {"electron_barrier_ev": 2.23, "hole_barrier_ev": 2.204, "r2scan_gap_at_one_k_point_ev": 1.21}, "mean_of_all_stacks": {"electron_barrier_ev": 1.835, "hole_barrier_ev": 2.598, "percent_with_a_gap": 100.0}, "partly_crystallised": false, "strongest_bragg_peak_of_the_cations": 0.279, "mean_atom_of_the_channel_faces": {"bonds_to_insulator_anions": 2.0, "bonds_to_insulator_cations": 0.0, "bonds_along_the_face": 0.0, "share_with_under_four_bonds": 0.0}, "largest_force_left_ev_angstrom": 0.241, "quench_ps": 13.8, "structure_from_learned_potential": {"lattice_angstrom": [[10.88, 0.0, 0.0], [0.0, 10.88, 0.0], [0.0, 0.0, 31.596]], "sites_fractional": [["Si", 0.9827, 0.98, 0.4279], ["Si", 0.2703, 0.2799, 0.4334], ["Si", 0.0301, 0.5075, 0.43], ["Si", 0.2349, 0.7131, 0.4308], ["Si", 0.527, 0.02, 0.4309], ["Si", 0.7451, 0.2215, 0.429], ["Si", 0.4854, 0.4785, 0.4361], ["Si", 0.7816, 0.767, 0.4327], ["Si", 0.136, 0.3764, 0.3851], ["Si", 0.3749, 0.1262, 0.3915], ["Si", 0.1294, 0.866, 0.3894], ["Si", 0.3793, 0.6133, 0.3884], ["Si", 0.6296, 0.3735, 0.392], ["Si", 0.8773, 0.1167, 0.3838], ["Si", 0.6309, 0.871, 0.3898], ["Si", 0.8826, 0.621, 0.3899], ["Si", 0.0031, 0.2506, 0.3444], ["Si", 0.2505, 0.9997, 0.3466], ["Si", 0.0006, 0.7483, 0.3448], ["Si", 0.2548, 0.501, 0.3423], ["Si", 0.5014, 0.2513, 0.3465], ["Si", 0.7469, 0.996, 0.3431], ["Si", 0.5006, 0.7483, 0.3464], ["Si", 0.7505, 0.5003, 0.3468], ["Si", 0.125, 0.125, 0.3013], ["Si", 0.375, 0.375, 0.3013], ["Si", 0.125, 0.625, 0.3013], ["Si", 0.375, 0.875, 0.3013], ["Si", 0.625, 0.125, 0.3013], ["Si", 0.875, 0.375, 0.3013], ["Si", 0.625, 0.625, 0.3013], ["Si", 0.875, 0.875, 0.3013], ["Si", 0.0, 0.0, 0.2583], ["Si", 0.25, 0.25, 0.2583], ["Si", 0.0, 0.5, 0.2583], ["Si", 0.25, 0.75, 0.2583], ["Si", 0.5, 0.0, 0.2583], ["Si", 0.75, 0.25, 0.2583], ["Si", 0.5, 0.5, 0.2583], ["Si", 0.75, 0.75, 0.2583], ["Si", 0.125, 0.375, 0.2152], ["Si", 0.375, 0.125, 0.2152], ["Si", 0.125, 0.875, 0.2152], ["Si", 0.375, 0.625, 0.2152], ["Si", 0.625, 0.375, 0.2152], ["Si", 0.875, 0.125, 0.2152], ["Si", 0.625, 0.875, 0.2152], ["Si", 0.875, 0.625, 0.2152], ["Si", 0.0, 0.25, 0.1722], ["Si", 0.25, 0.0, 0.1722], ["Si", 0.0, 0.75, 0.1722], ["Si", 0.25, 0.5, 0.1722], ["Si", 0.5, 0.25, 0.1722], ["Si", 0.75, 0.0, 0.1722], ["Si", 0.5, 0.75, 0.1722], ["Si", 0.75, 0.5, 0.1722], ["Si", 0.125, 0.125, 0.1291], ["Si", 0.375, 0.375, 0.1291], ["Si", 0.125, 0.625, 0.1291], ["Si", 0.375, 0.875, 0.1291], ["Si", 0.625, 0.125, 0.1291], ["Si", 0.875, 0.375, 0.1291], ["Si", 0.625, 0.625, 0.1291], ["Si", 0.875, 0.875, 0.1291], ["Si", 0.9997, 0.9979, 0.0867], ["Si", 0.2445, 0.2598, 0.0853], ["Si", 0.9996, 0.4984, 0.0859], ["Si", 0.2522, 0.7536, 0.0857], ["Si", 0.493, 0.0067, 0.0867], ["Si", 0.7501, 0.2539, 0.0855], ["Si", 0.4981, 0.5039, 0.0847], ["Si", 0.7502, 0.7555, 0.0866], ["Si", 0.12, 0.381, 0.0384], ["Si", 0.3754, 0.1412, 0.0436], ["Si", 0.1318, 0.8836, 0.0428], ["Si", 0.3791, 0.6363, 0.0405], ["Si", 0.6332, 0.3887, 0.0417], ["Si", 0.876, 0.123, 0.0443], ["Si", 0.6242, 0.887, 0.0455], ["Si", 0.8836, 0.6338, 0.0453], ["Si", 0.0129, 0.2239, 0.9992], ["Si", 0.238, 0.0324, 0.001], ["Si", 0.022, 0.7405, 0.0016], ["Si", 0.2308, 0.5323, 0.9993], ["Si", 0.5193, 0.2499, 0.0014], ["Si", 0.7252, 0.0262, 0.0011], ["Si", 0.5319, 0.7504, 0.9994], ["Si", 0.7418, 0.541, 0.0008], ["O", 0.135, 0.8718, 0.8988], ["Zr", 0.6158, 0.2565, 0.6155], ["O", 0.3287, 0.2565, 0.7377], ["O", 0.0959, 0.704, 0.7141], ["La", 0.7059, 0.2635, 0.8113], ["Zr", 0.0595, 0.5085, 0.5787], ["O", 0.2229, 0.0949, 0.5541], ["O", 0.3319, 0.6796, 0.6202], ["O", 0.9325, 0.1165, 0.5424], ["O", 0.6137, 0.6528, 0.5679], ["O", 0.5166, 0.0364, 0.7257], ["La", 0.7238, 0.0743, 0.7009], ["O", 0.9661, 0.4024, 0.6276], ["La", 0.5054, 0.0653, 0.9184], ["La", 0.5228, 0.9573, 0.8004], ["O", 0.0745, 0.9014, 0.8201], ["O", 0.9865, 0.4125, 0.4663], ["O", 0.7348, 0.9683, 0.7764], ["O", 0.4964, 0.1574, 0.5653], ["O", 0.0282, 0.4124, 0.7133], ["Zr", 0.8414, 0.3989, 0.6821], ["O", 0.8505, 0.5724, 0.7083], ["O", 0.189, 0.2444, 0.8154], ["O", 0.2964, 0.4905, 0.9559], ["O", 0.5683, 0.6242, 0.6947], ["La", 0.2557, 0.9734, 0.4933], ["O", 0.6851, 0.6363, 0.8664], ["Zr", 0.3096, 0.3547, 0.909], ["La", 0.6732, 0.0964, 0.5256], ["La", 0.3256, 0.3042, 0.5484], ["La", 0.7005, 0.4835, 0.5332], ["O", 0.125, 0.6172, 0.4465], ["O", 0.9519, 0.7988, 0.9616], ["O", 0.1218, 0.1223, 0.9842], ["O", 0.6757, 0.4775, 0.8011], ["O", 0.04, 0.1317, 0.875], ["O", 0.7845, 0.8666, 0.6806], ["La", 0.897, 0.7765, 0.5316], ["Zr", 0.1407, 0.8535, 0.7592], ["La", 0.6738, 0.8452, 0.6169], ["O", 0.4792, 0.292, 0.9541], ["O", 0.2011, 0.2428, 0.478], ["O", 0.6555, 0.1828, 0.8818], ["La", 0.4843, 0.5335, 0.6206], ["Zr", 0.0971, 0.7318, 0.8531], ["La", 0.2155, 0.3421, 0.6736], ["O", 0.3117, 0.7723, 0.4694], ["O", 0.9, 0.1654, 0.8073], ["O", 0.248, 0.9025, 0.7077], ["O", 0.9302, 0.2365, 0.9567], ["O", 0.6867, 0.8974, 0.5414], ["O", 0.1739, 0.899, 0.6157], ["O", 0.8843, 0.8763, 0.4488], ["O", 0.4165, 0.4696, 0.7772], ["Zr", 0.828, 0.5485, 0.8328], ["Zr", 0.0073, 0.5664, 0.7491], ["O", 0.7997, 0.2234, 0.6483], ["O", 0.6276, 0.0662, 0.6295], ["La", 0.7767, 0.7477, 0.9163], ["O", 0.192, 0.5863, 0.5439], ["O", 0.7375, 0.2988, 0.7266], ["O", 0.0342, 0.3298, 0.5483], ["O", 0.1375, 0.3736, 0.8897], ["Zr", 0.34, 0.0726, 0.7221], ["Zr", 0.0649, 0.0065, 0.578], ["O", 0.3093, 0.979, 0.9606], ["La", 0.7143, 0.7276, 0.7361], ["Zr", 0.9163, 0.2438, 0.597], ["Zr", 0.0023, 0.2399, 0.4946], ["La", 0.3711, 0.7222, 0.6926], ["O", 0.7368, 0.712, 0.4779], ["O", 0.3474, 0.5025, 0.6858], ["O", 0.3643, 0.8574, 0.5506], ["O", 0.9844, 0.9353, 0.745], ["O", 0.4792, 0.3075, 0.6524], ["O", 0.6415, 0.6503, 0.9894], ["Zr", 0.8984, 0.984, 0.8073], ["Zr", 0.223, 0.7445, 0.5762], ["O", 0.0423, 0.062, 0.4658], ["O", 0.6347, 0.1231, 0.4447], ["O", 0.5286, 0.7542, 0.7792], ["O", 0.7566, 0.9732, 0.9544], ["O", 0.2904, 0.1267, 0.6645], ["O", 0.2632, 0.6734, 0.8719], ["La", 0.2962, 0.7725, 0.933], ["O", 0.8986, 0.5691, 0.5489], ["O", 0.4855, 0.9763, 0.4782], ["O", 0.4956, 0.1925, 0.8041], ["O", 0.9413, 0.6534, 0.8747], ["O", 0.3323, 0.1773, 0.8972], ["O", 0.382, 0.3719, 0.4509], ["O", 0.4013, 0.4095, 0.8593], ["O", 0.6267, 0.1414, 0.9884], ["La", 0.0085, 0.8252, 0.6617], ["O", 0.2326, 0.3979, 0.6015], ["O", 0.8512, 0.9188, 0.8666], ["O", 0.0265, 0.1238, 0.6248], ["O", 0.7479, 0.277, 0.5654], ["O", 0.2924, 0.9852, 0.7815], ["O", 0.5387, 0.5399, 0.4789], ["La", 0.5319, 0.418, 0.7163], ["O", 0.4275, 0.9383, 0.8679], ["Zr", 0.0304, 0.3004, 0.8447], ["La", 0.5248, 0.7621, 0.509], ["La", 0.2279, 0.0404, 0.8524], ["O", 0.5259, 0.397, 0.568], ["O", 0.9874, 0.4557, 0.8042], ["La", 0.749, 0.3128, 0.9273], ["O", 0.7922, 0.5105, 0.954], ["O", 0.8434, 0.3708, 0.864], ["O", 0.1356, 0.6848, 0.7919], ["O", 0.8713, 0.6664, 0.7848], ["O", 0.5054, 0.807, 0.9528], ["O", 0.812, 0.2406, 0.4751], ["O", 0.4887, 0.854, 0.6481], ["La", 0.3862, 0.0103, 0.6123], ["La", 0.9664, 0.0067, 0.9244], ["O", 0.0654, 0.6706, 0.6103], ["Zr", 0.3576, 0.3096, 0.8006], ["La", 0.4912, 0.5977, 0.8287], ["O", 0.6878, 0.4339, 0.6452], ["O", 0.1015, 0.8629, 0.5321], ["O", 0.1345, 0.6463, 0.9841], ["O", 0.9125, 0.8863, 0.5943]]}, "structure_after_r2scan": {"lattice_angstrom": [[10.88, 0.0, 0.0], [0.0, 10.88, 0.0], [0.0, 0.0, 31.596]], "sites_fractional": [["Si", 0.9782, 0.9812, 0.4273], ["Si", 0.2662, 0.2819, 0.4318], ["Si", 0.0272, 0.5097, 0.4281], ["Si", 0.2309, 0.7141, 0.4293], ["Si", 0.5224, 0.0224, 0.4289], ["Si", 0.7396, 0.2251, 0.4277], ["Si", 0.4805, 0.4799, 0.4347], ["Si", 0.7766, 0.7698, 0.4317], ["Si", 0.133, 0.3781, 0.3837], ["Si", 0.3713, 0.1285, 0.3901], ["Si", 0.1257, 0.868, 0.3887], ["Si", 0.3761, 0.6151, 0.3874], ["Si", 0.6264, 0.3765, 0.3909], ["Si", 0.8742, 0.1192, 0.3835], ["Si", 0.6274, 0.8729, 0.3889], ["Si", 0.8785, 0.6234, 0.3894], ["Si", 0.002, 0.25, 0.3439], ["Si", 0.249, 0.9993, 0.346], ["Si", 0.999, 0.7481, 0.3444], ["Si", 0.2542, 0.5008, 0.3415], ["Si", 0.5007, 0.2516, 0.3458], ["Si", 0.7462, 0.9961, 0.3426], ["Si", 0.4995, 0.7481, 0.3457], ["Si", 0.7499, 0.5008, 0.346], ["Si", 0.125, 0.125, 0.3013], ["Si", 0.375, 0.375, 0.3013], ["Si", 0.125, 0.625, 0.3013], ["Si", 0.375, 0.875, 0.3013], ["Si", 0.625, 0.125, 0.3013], ["Si", 0.875, 0.375, 0.3013], ["Si", 0.625, 0.625, 0.3013], ["Si", 0.875, 0.875, 0.3013], ["Si", 0.0, 0.0, 0.2583], ["Si", 0.25, 0.25, 0.2583], ["Si", 0.0, 0.5, 0.2583], ["Si", 0.25, 0.75, 0.2583], ["Si", 0.5, 0.0, 0.2583], ["Si", 0.75, 0.25, 0.2583], ["Si", 0.5, 0.5, 0.2583], ["Si", 0.75, 0.75, 0.2583], ["Si", 0.125, 0.375, 0.2152], ["Si", 0.375, 0.125, 0.2152], ["Si", 0.125, 0.875, 0.2152], ["Si", 0.375, 0.625, 0.2152], ["Si", 0.625, 0.375, 0.2152], ["Si", 0.875, 0.125, 0.2152], ["Si", 0.625, 0.875, 0.2152], ["Si", 0.875, 0.625, 0.2152], ["Si", 0.0, 0.25, 0.1722], ["Si", 0.25, 0.0, 0.1722], ["Si", 0.0, 0.75, 0.1722], ["Si", 0.25, 0.5, 0.1722], ["Si", 0.5, 0.25, 0.1722], ["Si", 0.75, 0.0, 0.1722], ["Si", 0.5, 0.75, 0.1722], ["Si", 0.75, 0.5, 0.1722], ["Si", 0.125, 0.125, 0.1291], ["Si", 0.375, 0.375, 0.1291], ["Si", 0.125, 0.625, 0.1291], ["Si", 0.375, 0.875, 0.1291], ["Si", 0.625, 0.125, 0.1291], ["Si", 0.875, 0.375, 0.1291], ["Si", 0.625, 0.625, 0.1291], ["Si", 0.875, 0.875, 0.1291], ["Si", 0.9988, 0.9974, 0.087], ["Si", 0.2447, 0.2573, 0.085], ["Si", 0.001, 0.4955, 0.0858], ["Si", 0.2518, 0.7513, 0.0853], ["Si", 0.494, 0.004, 0.0872], ["Si", 0.7492, 0.2528, 0.0857], ["Si", 0.497, 0.5034, 0.0846], ["Si", 0.7514, 0.7527, 0.0867], ["Si", 0.1178, 0.3749, 0.0374], ["Si", 0.3709, 0.1311, 0.0441], ["Si", 0.124, 0.8762, 0.0432], ["Si", 0.3753, 0.631, 0.0393], ["Si", 0.6263, 0.3813, 0.0419], ["Si", 0.8721, 0.1199, 0.0448], ["Si", 0.6218, 0.8811, 0.0461], ["Si", 0.8803, 0.6265, 0.0453], ["Si", 0.0096, 0.2144, 0.9984], ["Si", 0.2325, 0.02, 0.0017], ["Si", 0.0168, 0.7321, 0.0007], ["Si", 0.2267, 0.5264, 0.9974], ["Si", 0.5119, 0.2397, 0.0016], ["Si", 0.7219, 0.0205, 0.002], ["Si", 0.5297, 0.7454, 0.9992], ["Si", 0.7366, 0.5313, 0.0016], ["O", 0.126, 0.8506, 0.8973], ["Zr", 0.5978, 0.2586, 0.6159], ["O", 0.2972, 0.232, 0.7383], ["O", 0.0142, 0.7109, 0.7153], ["La", 0.6778, 0.241, 0.8123], ["Zr", 0.0472, 0.5065, 0.579], ["O", 0.2104, 0.0977, 0.5505], ["O", 0.3107, 0.6762, 0.6198], ["O", 0.9184, 0.1201, 0.5395], ["O", 0.6072, 0.6544, 0.5672], ["O", 0.483, 0.0009, 0.7253], ["La", 0.6949, 0.0715, 0.7028], ["O", 0.9441, 0.4022, 0.6253], ["La", 0.4883, 0.0545, 0.9187], ["La", 0.5006, 0.9358, 0.8007], ["O", 0.0505, 0.878, 0.8212], ["O", 0.9813, 0.4149, 0.464], ["O", 0.7065, 0.9962, 0.7865], ["O", 0.4819, 0.1612, 0.5622], ["O", 0.0089, 0.4085, 0.71], ["Zr", 0.8302, 0.381, 0.6817], ["O", 0.8036, 0.5367, 0.7157], ["O", 0.1677, 0.2284, 0.8149], ["O", 0.2843, 0.4805, 0.9532], ["O", 0.5666, 0.6393, 0.6892], ["La", 0.2494, 0.9737, 0.4914], ["O", 0.6623, 0.6176, 0.8678], ["Zr", 0.2842, 0.3368, 0.908], ["La", 0.6587, 0.0999, 0.524], ["La", 0.311, 0.3101, 0.547], ["La", 0.69, 0.4806, 0.5325], ["O", 0.1221, 0.6182, 0.4453], ["O", 0.9422, 0.7859, 0.961], ["O", 0.1196, 0.1133, 0.9845], ["O", 0.6545, 0.4571, 0.801], ["O", 0.0026, 0.0949, 0.8645], ["O", 0.7722, 0.8744, 0.679], ["La", 0.8898, 0.769, 0.5313], ["Zr", 0.0981, 0.8406, 0.7586], ["La", 0.6606, 0.8496, 0.6157], ["O", 0.4651, 0.2773, 0.9548], ["O", 0.1952, 0.2451, 0.4758], ["O", 0.6378, 0.1695, 0.8836], ["La", 0.4763, 0.542, 0.6196], ["Zr", 0.0817, 0.71, 0.8516], ["La", 0.2262, 0.3397, 0.6743], ["O", 0.3089, 0.7725, 0.4675], ["O", 0.8795, 0.1756, 0.804], ["O", 0.2006, 0.887, 0.7048], ["O", 0.9265, 0.2196, 0.9557], ["O", 0.6681, 0.902, 0.5409], ["O", 0.1625, 0.9024, 0.6107], ["O", 0.8797, 0.8776, 0.4476], ["O", 0.4062, 0.4452, 0.7752], ["Zr", 0.8028, 0.532, 0.8342], ["Zr", 0.9765, 0.5533, 0.75], ["O", 0.7877, 0.2134, 0.6469], ["O", 0.601, 0.0706, 0.6306], ["La", 0.7627, 0.7364, 0.9161], ["O", 0.1807, 0.5822, 0.5433], ["O", 0.7102, 0.2801, 0.7242], ["O", 0.0222, 0.3312, 0.5465], ["O", 0.1115, 0.342, 0.8906], ["Zr", 0.3088, 0.052, 0.7214], ["Zr", 0.0516, 0.0096, 0.5727], ["O", 0.3011, 0.9602, 0.9618], ["La", 0.7119, 0.7282, 0.7346], ["Zr", 0.9018, 0.242, 0.5952], ["Zr", 0.9934, 0.2437, 0.4927], ["La", 0.3662, 0.7299, 0.6915], ["O", 0.7303, 0.7142, 0.4765], ["O", 0.3448, 0.5129, 0.6878], ["O", 0.3528, 0.8541, 0.5483], ["O", 0.9476, 0.9431, 0.7526], ["O", 0.4598, 0.3113, 0.6531], ["O", 0.639, 0.6434, 0.9907], ["Zr", 0.8848, 0.9909, 0.8144], ["Zr", 0.2106, 0.7437, 0.574], ["O", 0.037, 0.0637, 0.4651], ["O", 0.6293, 0.1261, 0.4425], ["O", 0.5227, 0.7348, 0.7774], ["O", 0.756, 0.9659, 0.956], ["O", 0.275, 0.1156, 0.6637], ["O", 0.2536, 0.6537, 0.866], ["La", 0.3009, 0.7626, 0.9251], ["O", 0.8867, 0.563, 0.5471], ["O", 0.4792, 0.9785, 0.4759], ["O", 0.4631, 0.1628, 0.8062], ["O", 0.9242, 0.6365, 0.874], ["O", 0.3112, 0.1579, 0.8981], ["O", 0.3779, 0.3733, 0.4495], ["O", 0.3746, 0.391, 0.8577], ["O", 0.6213, 0.1331, 0.9886], ["La", 0.999, 0.8396, 0.6573], ["O", 0.2145, 0.3948, 0.6017], ["O", 0.8318, 0.9038, 0.8705], ["O", 0.0141, 0.1204, 0.6209], ["O", 0.7305, 0.2755, 0.565], ["O", 0.2625, 0.9573, 0.7795], ["O", 0.5332, 0.5408, 0.4776], ["La", 0.5416, 0.4358, 0.7173], ["O", 0.4048, 0.9145, 0.8702], ["Zr", 0.0047, 0.2856, 0.8405], ["La", 0.5178, 0.7643, 0.5079], ["La", 0.2103, 0.0228, 0.8499], ["O", 0.5099, 0.4004, 0.5678], ["O", 0.9695, 0.4439, 0.8047], ["La", 0.7404, 0.2986, 0.9278], ["O", 0.7837, 0.4961, 0.955], ["O", 0.8222, 0.3565, 0.8639], ["O", 0.1123, 0.6674, 0.7878], ["O", 0.846, 0.6523, 0.7871], ["O", 0.5085, 0.8005, 0.9521], ["O", 0.8017, 0.249, 0.4743], ["O", 0.4697, 0.8513, 0.6424], ["La", 0.3715, 0.0143, 0.6086], ["La", 0.9608, 0.9905, 0.9253], ["O", 0.0453, 0.6767, 0.6062], ["Zr", 0.3364, 0.2902, 0.7994], ["La", 0.4722, 0.5771, 0.8279], ["O", 0.6735, 0.4249, 0.6447], ["O", 0.0902, 0.8621, 0.5286], ["O", 0.1313, 0.6414, 0.9835], ["O", 0.8984, 0.8917, 0.5906]]}, "definitions": "The barrier for holes is the channel's valence edge less the insulator's, and that for electrons is the insulator's conduction edge less the channel's. By our own rule, the glass's valence edge passes over one filled level for every 20 anions, which in oxides usually puts it 0.2 to 0.7 eV under the highest, and with nitrogen can put it further. Its conduction edge passes over up to as many empty levels that are spread over fewer than ten atoms.", "run_times": ["r²SCAN and HSE06 on the channel's crystal in our DFT code (8 atoms): 26 s on 16 vCPUs (Intel Xeon).", "melt, quench and vibrations of the glass with PET-MAD, 6 runs (100 atoms): 2,197 to 2,716 s each on 4 vCPUs (AMD EPYC).", "r²SCAN relaxation of the glass in our DFT code, 6 runs (100 atoms): 167 to 1,066 s each on 16 vCPUs (AMD EPYC, Intel Xeon).", "levels of the glass in our DFT code, once with HSE06 and twice with dielectric-dependent PBE0, 6 runs (100 atoms): 274 to 711 s each on 16 vCPUs (AMD EPYC, Intel Xeon).", "melt and quench of the insulator on the channel with PET-MAD, 10 runs (212 atoms): 546 to 983 s each on 16 vCPUs (AMD EPYC, Intel Xeon).", "r²SCAN relaxation of the stack in our DFT code, 10 runs (212 atoms): 111 to 246 s each on 16 vCPUs (AMD EPYC, Intel Xeon)."]}